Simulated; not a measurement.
{"material": "amorphous Sn₇₉Si₂₁ oxide", "family": "amorphous oxide semiconductors", "design": {"base": "Sn", "second": "Si", "second_percent": 21, "third": null, "third_percent": 0, "fourth": null, "fourth_percent": 0}, "nominal_atomic_percent": {"O": 66.67, "Si": 7.0, "Sn": 26.33}, "method": "One cell of this glass, which learned potentials quenched from the melt and DFT then relaxed. One cell's values scatter about the glass's. Springs kept the hot anions from pairing. So fast a quench leaves more disorder than a real glass has, and the composition may really crystallise or unmix. VASP then calculated the cells in r²SCAN+rVV10 at one k-point, without spin. A cell counts as relaxed if no force is over 0.15 eV/Å. A learned potential proposes how the ions follow a strain or a field, and directions in which it slides are pinned. That can leave one cell's modulus a fifth too high. The moduli are Voigt's averages, an upper bound. Neighbours are counted within 1.32 times the cation's usual distance to its three nearest anions, and their means are over the cations. The mean bond length averages each kind of bond's median. The formation energy is from the elements' crystals and molecules, whose runs had their own cutoff and k-meshes, with no correction. The electrons' responses are plain r²SCAN's. The spectrum is of independent electrons on a finer mesh, with the empty bands raised by HSE06's shift. Tauc's line is fitted where α is 30,000 to 200,000 per cm, and no gap is given where it ends well below the cells' lowest transitions. The index is at 633 nm, from ε∞ in a finite field, with that spectrum's dispersion.", "check_against_measurements": {"summary": "Against measurements on dense films and bulk glasses of oxides and oxynitrides, this method's mean error, and its root-mean-square error in a change, were: density 1% low and 5% (45 cases); Young's modulus 18% low and 21% (29 cases); index 1% high and 3% (34 cases); dielectric constant κ 3% low and 37% (76 cases); Tauc gap 13% low and 23% (31 cases, and 1 with no value). Over amorphous materials of all sorts, they were 1% high and 2% for 50 bond lengths, and 1% high and 13% for 53 coordination numbers. No formation energy or thermal conductivity was compared.", "properties": {"density": {"bar": "met", "least_change_taken_as_resolved": "12%"}, "Young's modulus": {"bar": "missed, with an error in a change of 21% (23% among films), against a bar of 11% and 64% for predicting no change", "least_change_taken_as_resolved": "26%"}, "refractive index": {"bar": "missed, with an error in a change of 4.1% among films, against a bar of 3.5% and 19% for predicting no change", "least_change_taken_as_resolved": "7%"}, "dielectric constant κ": {"bar": "missed, with an error in a change of 37% (45% among films), against a bar of 15% and 90% for predicting no change", "least_change_taken_as_resolved": "57%"}, "mean bond length": {"bar": "missed, with an error in a change of 2.7% among films, against a bar of 2% and 22% for predicting no change", "least_change_taken_as_resolved": "4%"}, "mean coordination number": {"bar": "missed, with an error in a change of 13% (15% among films), against a bar of 10% and 69% for predicting no change", "least_change_taken_as_resolved": "17%"}}}, "atoms_in_the_cell": {"O": 66, "Si": 7, "Sn": 26}, "density_g_per_cm3": 5.582, "youngs_modulus_gpa": 102.063, "mean_coordination": 5.424, "mean_bond_length_angstrom": 2.003, "formation_energy_ev_per_atom": -1.953, "bulk_modulus_gpa": 73.262, "shear_modulus_gpa": 40.252, "failures": [], "structure_from_the_learned_potential": {"cubic_cell_side_angstrom": 10.917, "positions_angstrom": {"O": [[1.536, 4.852, 4.441], [7.663, 2.908, 9.244], [5.688, 4.799, 2.601], [8.121, 6.046, 0.949], [1.239, 1.737, 6.015], [4.965, 7.311, 0.15], [1.084, 10.206, 6.779], [1.04, 5.03, 10.771], [3.113, 6.385, 9.157], [3.078, 0.295, 8.422], [4.1, 4.488, 4.888], [6.599, 7.586, 2.63], [1.508, 7.665, 3.877], [0.006, 8.954, 1.19], [5.148, 5.363, 7.953], [5.26, 2.478, 3.184], [5.434, 1.981, 5.653], [3.915, 9.957, 10.584], [7.181, 4.129, 6.548], [7.777, 3.189, 3.898], [6.668, 0.071, 4.634], [4.645, 7.629, 4.384], [2.908, 1.494, 4.108], [4.928, 0.11, 2.003], [9.765, 3.389, 5.714], [7.168, 6.327, 9.192], [6.191, 4.597, 0.032], [9.94, 6.926, 10.131], [9.607, 9.453, 8.701], [10.706, 6.94, 6.007], [0.758, 10.799, 9.591], [5.839, 1.129, 9.736], [2.868, 3.363, 7.11], [1.066, 8.144, 8.235], [3.584, 10.13, 5.095], [1.475, 3.041, 1.672], [9.32, 4.619, 8.524], [8.476, 0.544, 9.992], [10.494, 2.221, 8.244], [9.611, 9.901, 5.654], [6.627, 5.916, 4.891], [2.878, 9.532, 2.138], [1.082, 5.15, 8.145], [1.642, 2.492, 9.873], [5.721, 7.623, 7.115], [8.5, 7.473, 7.322], [10.13, 2.115, 3.36], [9.958, 4.648, 3.379], [8.851, 10.721, 2.774], [6.32, 8.884, 9.309], [3.032, 6.801, 6.177], [7.148, 2.138, 0.812], [9.717, 3.754, 0.152], [3.816, 3.147, 0.395], [8.463, 8.954, 0.205], [0.178, 6.384, 1.985], [3.871, 8.821, 8.237], [9.304, 7.775, 3.329], [3.124, 6.418, 2.191], [7.819, 1.269, 6.837], [7.014, 8.443, 5.032], [10.507, 0.833, 1.093], [0.509, 10.735, 3.455], [1.956, 8.032, 10.714], [5.632, 10.577, 6.977], [2.604, 0.873, 0.866]], "Si": [[6.252, 7.343, 4.163], [7.318, 1.595, 10.209], [2.387, 2.414, 0.461], [6.48, 0.786, 6.136], [10.254, 0.634, 2.664], [3.614, 10.568, 1.173], [9.343, 3.277, 4.178]], "Sn": [[6.066, 6.241, 1.289], [2.237, 9.483, 9.301], [9.472, 7.55, 1.241], [5.11, 10.468, 8.92], [0.135, 3.809, 9.366], [8.22, 8.132, 9.232], [6.045, 3.842, 4.577], [7.016, 6.071, 6.994], [10.756, 6.501, 4.144], [9.978, 10.379, 10.672], [8.408, 9.512, 4.208], [8.086, 4.727, 10.206], [3.148, 5.245, 7.555], [3.073, 6.22, 4.16], [10.416, 8.677, 6.974], [8.686, 2.979, 7.362], [0.093, 4.393, 1.57], [4.806, 0.683, 3.904], [4.233, 8.557, 6.211], [5.537, 3.146, 1.33], [1.805, 7.943, 1.821], [1.026, 6.648, 9.561], [1.319, 1.184, 8.021], [2.466, 3.18, 5.177], [5.055, 7.115, 9.128], [1.653, 0.024, 4.99]]}}, "structure_relaxed_by_dft": {"cubic_cell_side_angstrom": 10.888, "positions_angstrom": {"O": [[1.519, 4.838, 4.402], [7.633, 2.906, 9.217], [5.656, 4.799, 2.612], [8.098, 6.026, 0.955], [1.208, 1.723, 5.981], [4.95, 7.307, 0.158], [1.105, 10.162, 6.755], [1.038, 5.011, 10.749], [3.111, 6.34, 9.148], [3.088, 0.311, 8.39], [4.075, 4.47, 4.889], [6.601, 7.584, 2.619], [1.508, 7.662, 3.88], [0.009, 8.941, 1.183], [5.139, 5.332, 7.921], [5.243, 2.483, 3.189], [5.411, 1.968, 5.647], [3.905, 9.921, 10.552], [7.157, 4.11, 6.532], [7.749, 3.17, 3.896], [6.654, 0.068, 4.611], [4.645, 7.61, 4.369], [2.891, 1.489, 4.08], [4.927, 0.145, 1.975], [9.744, 3.399, 5.705], [7.145, 6.311, 9.178], [6.155, 4.589, 0.028], [9.915, 6.906, 10.113], [9.584, 9.435, 8.678], [10.663, 6.905, 5.995], [0.758, 10.782, 9.549], [5.811, 1.132, 9.716], [2.839, 3.322, 7.093], [1.063, 8.115, 8.211], [3.576, 10.098, 5.069], [1.463, 3.022, 1.685], [9.288, 4.621, 8.502], [8.45, 0.55, 9.96], [10.464, 2.212, 8.213], [9.613, 9.881, 5.629], [6.616, 5.9, 4.883], [2.911, 9.498, 2.162], [1.076, 5.122, 8.113], [1.636, 2.49, 9.845], [5.708, 7.602, 7.096], [8.483, 7.454, 7.306], [10.121, 2.116, 3.357], [9.913, 4.643, 3.364], [8.824, 10.703, 2.744], [6.302, 8.871, 9.287], [3.025, 6.778, 6.162], [7.135, 2.151, 0.821], [9.68, 3.739, 0.16], [3.805, 3.115, 0.408], [8.43, 8.938, 0.217], [0.189, 6.37, 1.979], [3.848, 8.788, 8.213], [9.29, 7.758, 3.327], [3.125, 6.401, 2.178], [7.805, 1.254, 6.819], [7.019, 8.423, 5.035], [10.486, 0.857, 1.07], [0.507, 10.689, 3.423], [1.956, 8.015, 10.685], [5.618, 10.525, 6.955], [2.569, 0.844, 0.852]], "Si": [[6.255, 7.332, 4.153], [7.292, 1.597, 10.19], [2.369, 2.392, 0.466], [6.46, 0.775, 6.12], [10.233, 0.643, 2.64], [3.612, 10.537, 1.167], [9.317, 3.273, 4.168]], "Sn": [[6.041, 6.229, 1.296], [2.225, 9.461, 9.271], [9.443, 7.535, 1.246], [5.088, 10.442, 8.897], [0.125, 3.8, 9.34], [8.192, 8.119, 9.215], [6.027, 3.834, 4.588], [7.002, 6.056, 6.981], [10.738, 6.472, 4.134], [9.954, 10.36, 10.638], [8.395, 9.5, 4.189], [8.056, 4.713, 10.187], [3.144, 5.211, 7.534], [3.076, 6.207, 4.145], [10.389, 8.646, 6.958], [8.663, 2.967, 7.344], [0.089, 4.379, 1.57], [4.793, 0.685, 3.886], [4.228, 8.54, 6.194], [5.517, 3.144, 1.338], [1.804, 7.934, 1.819], [1.03, 6.624, 9.535], [1.332, 1.197, 7.994], [2.434, 3.163, 5.15], [5.037, 7.093, 9.109], [1.644, 0.005, 4.964]]}}, "run_times": ["melt and quench on the learned potential PET-MAD-S 1.6 (with VASP's single points, to correct its pressure), 6 runs (99 to 102 atoms): 2,698 to 4,945 s each on 16 vCPUs (AMD EPYC, Intel Xeon).", "r²SCAN+rVV10 relaxation in VASP, 6 runs (99 to 102 atoms): 400 to 1,255 s each on 16 vCPUs (AMD EPYC, Intel Xeon).", "r²SCAN response to a field in VASP, 4 runs (99 to 102 atoms): 1,310 to 2,608 s each on 16 vCPUs (AMD EPYC, Intel Xeon).", "r²SCAN+rVV10 force constants in VASP, 4 runs (99 to 102 atoms): 706 to 1,041 s each on 16 vCPUs (AMD EPYC, Intel Xeon).", "r²SCAN+rVV10 elastic constants in VASP, 6 runs (99 to 102 atoms): 1,052 to 1,882 s each on 16 vCPUs (AMD EPYC, Intel Xeon).", "HSE06 levels in VASP, 4 runs (99 to 102 atoms): 251 to 426 s each on 16 vCPUs (AMD EPYC, Intel Xeon).", "r²SCAN optical spectrum in VASP, 4 runs (99 to 102 atoms): 976 to 2,070 s each on 16 vCPUs (AMD EPYC, Intel Xeon).", "r²SCAN response to a field in VASP (again, by damped steps, as the Born charges had missed their sum rule) (102 atoms): 4,407 s on 16 vCPUs (AMD EPYC)."]}